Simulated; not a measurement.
{"formula": "CoRh6Ga5", "space_group": "Immm", "property": "electric field gradients and quadrupole couplings", "method": {"name": "r²SCAN", "program": "dft", "known_error": "In our tests on 74 crystals, none a known magnet or with a U, 83 quadrupole couplings lay typically 10% from the measured ones, but small ones can be far off, and in four salts with nearly degenerate d orbitals Fe's Mössbauer splittings were mostly 1.6 to 3 times too large."}, "notes": ["The gradients are for atoms at rest. Vzz is the tensor's principal value of largest size. A coupling is the size of eQVzz/h, for the isotope's tabulated quadrupole moment Q (Stone, IAEA, INDC(NDS)-0833, 2021). A site's number counts its element's sites in the structure's order.", "The gradients are those of the magnetic state, whose order, uneven filling of the orbitals or slight distortion can give a site a gradient or an asymmetry that the structure's symmetry forbids. Where it makes a site's atoms differ, the largest is given. An NQR line leaves out the hyperfine field of that order, which would split it.", "The remaining notes are on the crystal's structure and ground state.", "r²SCAN can give a metal moments that are too large, or that the real one lacks, and can choose the wrong order."], "caution": "Some of these results are doubtful; see the notes after them.", "structure": {"cell": {"a": 4.227, "b": 5.989, "c": 12.694}, "sites": [["Co", "2a", 0, 0, 0], ["Rh", "4h", 0, 0.2437, 0.5], ["Rh", "8l", 0, 0.2528, 0.1688], ["Ga", "2d", 0.5, 0, 0.5], ["Ga", "4i", 0, 0, 0.332], ["Ga", "4j", 0.5, 0, 0.1593]], "relaxed_in": "r²SCAN", "starting_structure": "a calculated one from the Alexandria database"}, "values": {"sites": {"Co": {"Vzz_1e21_V_per_m2": -0.95, "asymmetry": 0.45, "isotope": "59Co", "quadrupole_coupling_size_MHz": 9.6, "highest_NQR_line_MHz": 2.01}, "Rh1": {"Vzz_1e21_V_per_m2": 1.52, "asymmetry": 0.4}, "Rh2": {"Vzz_1e21_V_per_m2": -0.8, "asymmetry": 0.81}, "Ga1": {"Vzz_1e21_V_per_m2": 2.06, "asymmetry": 0.91, "Vzz_axis": "along c", "isotope": "69Ga", "quadrupole_coupling_size_MHz": 8.52, "highest_NQR_line_MHz": 4.81}, "Ga2": {"Vzz_1e21_V_per_m2": -0.06, "asymmetry": 0.91, "Vzz_axis": "along c", "isotope": "69Ga", "quadrupole_coupling_size_MHz": 0.25, "highest_NQR_line_MHz": 0.141}, "Ga3": {"Vzz_1e21_V_per_m2": 0.99, "asymmetry": 0.19, "Vzz_axis": "along b", "isotope": "69Ga", "quadrupole_coupling_size_MHz": 4.09, "highest_NQR_line_MHz": 2.06}}}, "ground_state": {"method": "r²SCAN", "program": "dft", "energy_above_hull_meV_per_atom": 0, "magnetic_order": "ferromagnetic", "kind_of_order_is_decided_in_this_method": false}, "notes_on_the_results": {"notes": ["At Ga2, a coarser mesh of k-points changes the gradient by 17%.", "By Löwdin's projections, Ga1's p orbital along the axis of Vzz holds 0.70 electrons, and the two across it 0.78 each on average; Ga2's p orbital along the axis of Vzz holds 0.73 electrons, and the two across it 0.73 each on average; Ga3's p orbital along the axis of Vzz holds 0.71 electrons, and the two across it 0.77 each on average. These counts move charge from anions to cations, so they compare only between sites with like neighbours, and to about 0.03 electron. In our tests an imbalance of under 0.2 electron followed the gradient poorly.", "At Co, Rh1 and Rh2, a coarser mesh of k-points may change the gradient by up to a quarter, or by 0.04 × 10²¹ V/m² where it is small.", "Where the asymmetry is near 1, Vzz's sign and axis say little.", "The remaining notes are on the crystal's structure and ground state.", "The magnetic order is undecided, since the states that were compared may fill their orbitals differently."]}, "run_times": {"this_property": ["r²SCAN single point with electric field gradients, 2 runs (12 atoms, spin-polarised): 36 s (540 k-points) and 57 s (1,125 k-points) on 16 vCPUs (AMD EPYC).", "r²SCAN single point (12 atoms, 540 k-points, spin-polarised): 42 s on 16 vCPUs (AMD EPYC).", "Together these used 36 vCPU-minutes."]}}